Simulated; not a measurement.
{"formula": "AgAu5Si", "space_group": "P4/mmm", "property": "band gap", "method": {"name": "HSE06, without phonons or spin–orbit coupling", "program": "dft", "known_error": "In our tests HSE06 closed several narrow gaps, of up to 0.3 eV, and an optical one of 0.75 eV. A zero can also be false where the real crystal has a lower symmetry."}, "caution": "The crystal's structure or ground state is in some doubt; see the notes after the results.", "values": {"band_gap_eV": 0.0, "band_gap_with_spin_orbit_eV": null}, "structure": {"cell": {"a": 4.179, "c": 7.059}, "sites": [["Ag", "1a", 0, 0, 0], ["Au", "1c", 0.5, 0.5, 0], ["Au", "4i", 0, 0.5, 0.2924], ["Si", "1b", 0, 0, 0.5]], "relaxed_in": "r²SCAN", "starting_structure": "a calculated one from the Alexandria database"}, "ground_state": {"method": "r²SCAN", "program": "dft", "energy_above_hull_meV_per_atom": 25, "band_gap_eV": 0.0, "band_gap_with_spin_orbit_eV": 0.0, "magnetic_order": "none"}, "notes_on_the_results": {"notes": ["HSE06 with spin–orbit coupling wasn't run, since so plain a metal would have no gap with it either.", "The remaining notes are on the crystal's structure and ground state.", "Another structure of this formula, one from OQMD in space group P4/mmm too but with its atoms arranged differently, lies 19 meV per atom below the crystal."]}, "run_times": {"this_property": ["HSE06 single point with band energies (7 atoms, 128 k-points, bands at 4 k-points): 17 s on 16 vCPUs (AMD EPYC)."]}}